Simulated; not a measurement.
{"material": "amorphous SiO₂/largely crystalline HfO₂ with an oxide layer of 75% Be and 25% Ge", "family": "dipole layers between amorphous silica and largely crystalline hafnia", "design": {"dopant": "Be", "codopant": "Ge", "share": 25}, "added_cations_1e14_per_cm2": {"Be": 5.44, "Ge": 1.81}, "method": "Learned potentials made this structure. NEP89 quenched the two films, and PET-MAD relaxed them, and then, with every mass set to 25 u, melted the middle of the stack at 5000 K, held it at 3200 K for 4.5 ps, cooled it to 1400 K in 9 ps and then to 100 K, and relaxed it. r²SCAN at 500 eV (PAW, Γ point, dipole correction) then relaxed it for up to 12 steps, towards 0.12 eV/Å. Atoms tagged 0 stayed where the potentials put them, and those tagged 2 moved as one body. The undoped stacks' and crystalline oxides' values were calculated beforehand in the DFT code, with the same PAW files. A threshold shift is the vacuum step of a blank, which is the same stack with a layer of HfO₂, less this stack's.", "check_against_measurements": "This method missed its check: for six elements, differences between mean shifts were 0.32 V off, where 0.25 was allowed and predicting no change gives 0.44. That supports a large change's direction, and not its size. The other quantities are unchecked. No measured shift was compared for Be. No measured shift was compared for Ge.", "limits": "There is no silicon channel, gate metal or fixed charge, and the layer was put at the interface by hand. The potentials have no explicit long-range electrostatics. PET-MAD's energies favour large dipoles more than r²SCAN's do, so it probably exaggerates differences between layers. The slab's free faces can set its gap. The melt's height is fixed by an assumed volume for each oxide, which the added thickness mostly repeats.", "note": "This is one small glass. Its step scatters from glass to glass by 0.6 to 1.2 V, depending on the layer, so only the mean of many is a prediction. A state's shares are as the DFT code divides it among the atoms, and another division would give other shares.", "zero_of_the_shifts": "The blank only adds HfO₂ to HfO₂, which should shift nothing, yet its vacuum step lies 0.26 ± 0.05 V from that of the stack with no layer, for an unknown cause. So the zero of these shifts is unsure by about that much, and those from the blank were mostly more negative than the measured ones.", "threshold_shift_of_all_cells_V": {"mean": 0.095, "standard_error": 0.079, "cells": 124, "mean_from_the_stack_with_no_layer": 0.355}, "r2SCAN": {"vacuum_step_hafnia_less_silica_eV": -1.099, "slab_gap_eV": 4.173, "highest_filled_state_shares": {"Si": 0.0, "O": 0.95, "Hf": 0.05, "Be": 0.0, "Ge": 0.0}, "lowest_empty_state_shares": {"Si": 0.0, "O": 0.4, "Hf": 0.58, "Be": 0.01, "Ge": 0.0}, "threshold_shift_V": -0.922, "largest_force_left_eV_per_angstrom": 0.094, "dopants": {"Be": {"effective_coordination_number": 3.24, "oxygen_bond_angstrom": 1.608, "share_of_its_oxygens_on_Si": 0.29, "share_of_its_oxygens_on_Hf": 0.71}, "Ge": {"effective_coordination_number": 3.96, "oxygen_bond_angstrom": 1.752, "share_of_its_oxygens_on_Si": 0.14, "share_of_its_oxygens_on_Hf": 0.57}}, "Si_O_Si_bridges": 44, "oxygens_on_one_Si": 8, "O_O_bonds": 0}, "structure_from_the_learned_potentials": {"cell_angstrom": [10.5, 10.5, 28.0], "elements": "Si O O Si O O Si O O O O O O O O O O O Si Si O Si O O O O Si Si O O Si O O Si Si O Si O Si Si O O O O Si Si O O O O O O O Si Si O O O Si Si Si O O Si O O O Si O O O Si O Hf Hf O Hf O O O Hf O O Hf O O O O O O Hf Hf Hf O O O O Hf O Hf Hf O O Hf Hf O O Hf O Hf Hf O Hf O Hf O Hf O O O O O Hf O O Hf O O O Hf O O O O O O O O O O O Hf O Hf O O Be Ge O O O O Be Be Be Be O O O Be O Ge", "tags": "110110010111001001101111011001000100010100000111100100100011011010001010111222122112212221121211222211121221122221121111221122121121211221221112111111111111111111", "positions_angstrom": [[4.18, 9.534, 11.551], [3.301, 6.812, 9.766], [6.627, 9.704, 5.493], [8.204, 1.092, 10.891], [7.356, 6.628, 12.264], [6.718, 4.893, 7.687], [4.509, 2.993, 8.4], [5.888, 2.934, 9.244], [7.6, 8.615, 7.785], [9.393, 8.052, 12.809], [2.787, 5.43, 11.945], [7.525, 0.012, 9.825], [5.556, 5.339, 5.35], [1.045, 4.351, 6.01], [4.137, 9.743, 9.932], [8.348, 3.036, 8.35], [1.243, 9.675, 5.624], [7.439, 5.023, 10.106], [1.363, 4.661, 12.174], [0.204, 8.68, 6.4], [3.813, 7.987, 11.967], [8.004, 7.498, 13.449], [0.473, 0.834, 12.674], [0.714, 7.571, 10.765], [4.457, 6.346, 7.469], [7.206, 2.292, 11.42], [3.768, 6.531, 11.277], [7.862, 9.688, 6.57], [9.864, 2.401, 6.313], [0.578, 4.1, 10.844], [4.021, 10.445, 8.509], [7.293, 3.114, 5.902], [2.915, 6.08, 5.376], [0.503, 2.732, 9.94], [3.371, 5.82, 8.532], [4.822, 3.277, 6.82], [7.117, 3.914, 8.93], [9.121, 8.535, 9.924], [1.555, 5.878, 6.266], [6.721, 6.319, 10.824], [3.652, 4.265, 8.949], [3.831, 10.454, 5.389], [1.917, 5.953, 7.847], [3.85, 1.557, 8.599], [6.113, 4.17, 6.348], [1.518, 0.514, 11.433], [5.219, 5.838, 11.164], [1.253, 8.422, 13.327], [5.604, 9.904, 12.113], [1.891, 1.73, 6.242], [5.171, 9.845, 7.528], [2.906, 10.461, 12.074], [8.015, 0.734, 7.058], [0.844, 2.901, 6.746], [0.355, 7.46, 12.377], [9.223, 9.119, 5.892], [2.683, 10.059, 7.674], [0.941, 3.118, 8.36], [0.191, 8.719, 9.665], [7.655, 8.906, 9.392], [2.395, 0.167, 6.187], [1.747, 3.433, 13.214], [8.194, 6.467, 14.667], [8.362, 2.306, 6.879], [0.823, 10.029, 10.354], [4.749, 7.971, 5.47], [0.517, 7.113, 6.008], [4.431, 6.442, 5.855], [6.69, 7.747, 10.017], [0.293, 8.938, 8.007], [9.597, 1.844, 10.322], [5.069, 9.499, 5.929], [10.273, 7.428, 18.904], [4.109, 0.689, 17.614], [9.255, 10.403, 16.81], [3.78, 9.04, 20.831], [4.897, 7.292, 21.12], [6.262, 0.289, 22.592], [5.129, 7.353, 19.006], [3.778, 5.545, 20.832], [4.895, 0.291, 21.117], [1.712, 4.531, 17.038], [0.551, 9.235, 16.606], [7.561, 9.034, 22.221], [3.78, 2.043, 20.83], [9.962, 5.843, 16.917], [9.03, 5.538, 20.832], [6.306, 2.035, 20.634], [8.705, 0.285, 22.642], [7.706, 7.034, 18.511], [4.061, 7.685, 17.169], [2.312, 9.039, 22.224], [0.817, 5.683, 18.509], [3.456, 3.793, 22.644], [4.624, 3.082, 12.676], [4.902, 4.023, 18.89], [8.705, 3.783, 22.641], [4.895, 3.794, 21.118], [8.71, 7.287, 22.648], [7.557, 2.034, 22.218], [6.842, 8.924, 18.589], [5.916, 8.487, 16.779], [7.311, 0.117, 16.033], [2.309, 2.041, 22.22], [1.795, 9.326, 14.978], [1.013, 3.791, 22.594], [9.032, 9.034, 20.831], [1.231, 8.896, 18.53], [4.637, 5.757, 16.942], [10.149, 7.286, 21.123], [10.145, 3.786, 21.118], [1.06, 9.03, 20.64], [7.56, 5.535, 22.221], [0.291, 0.244, 18.886], [8.236, 4.666, 15.356], [3.461, 7.293, 22.65], [0.863, 2.138, 18.433], [0.424, 5.868, 12.778], [4.532, 0.009, 15.786], [5.321, 0.03, 18.946], [6.308, 9.033, 20.636], [6.268, 7.287, 22.594], [3.811, 3.886, 16.944], [2.788, 2.206, 17.914], [6.263, 3.789, 22.592], [2.309, 5.542, 22.224], [3.011, 9.528, 17.873], [1.056, 2.035, 20.636], [10.443, 1.732, 16.713], [0.57, 1.966, 14.617], [6.308, 5.536, 20.636], [3.096, 8.029, 15.497], [1.058, 5.535, 20.638], [10.47, 3.823, 19.006], [2.042, 0.82, 15.056], [3.456, 0.292, 22.642], [9.029, 2.034, 20.828], [2.277, 7.08, 18.256], [1.018, 7.286, 22.599], [1.014, 0.291, 22.593], [8.234, 10.309, 18.493], [6.167, 5.555, 18.451], [7.266, 4.665, 17.027], [10.146, 0.285, 21.118], [3.562, 3.627, 15.09], [7.201, 8.811, 14.051], [7.148, 8.906, 15.761], [6.271, 2.686, 12.875], [5.338, 2.248, 16.688], [7.23, 3.646, 14.002], [9.702, 0.437, 14.673], [1.729, 1.854, 10.556], [0.392, 4.778, 16.165], [3.424, 3.4, 13.607], [6.803, 10.116, 13.028], [8.955, 7.181, 17.522], [8.521, 8.468, 16.586], [10.153, 3.87, 15.168], [8.354, 0.169, 12.268], [9.609, 0.163, 13.156], [6.346, 1.125, 13.816], [5.914, 1.032, 15.515]]}, "structure_after_r2SCAN": {"cell_angstrom": [10.5, 10.5, 28.0], "elements": "Si O O Si O O Si O O O O O O O O O O O Si Si O Si O O O O Si Si O O Si O O Si Si O Si O Si Si O O O O Si Si O O O O O O O Si Si O O O Si Si Si O O Si O O O Si O O O Si O Hf Hf O Hf O O O Hf O O Hf O O O O O O Hf Hf Hf O O O O Hf O Hf Hf O O Hf Hf O O Hf O Hf Hf O Hf O Hf O Hf O O O O O Hf O O Hf O O O Hf O O O O O O O O O O O Hf O Hf O O Be Ge O O O O Be Be Be Be O O O Be O Ge", "tags": "110110010111001001101111011001000100010100000111100100100011011010001010111222122112212221121211222211121221122221121111221122121121211221221112111111111111111111", "positions_angstrom": [[4.378, 9.491, 11.505], [3.359, 6.817, 9.764], [6.627, 9.704, 5.493], [8.399, 1.015, 10.755], [7.48, 6.558, 12.207], [6.718, 4.893, 7.687], [4.509, 2.993, 8.4], [5.879, 2.955, 9.256], [7.6, 8.615, 7.785], [9.604, 7.918, 12.688], [2.95, 5.397, 11.912], [7.619, -0.018, 9.736], [5.556, 5.339, 5.35], [1.045, 4.351, 6.01], [4.202, 9.717, 9.905], [8.348, 3.036, 8.35], [1.243, 9.675, 5.624], [7.55, 5.005, 10.069], [1.583, 4.536, 12.134], [0.204, 8.68, 6.4], [4.045, 7.947, 11.942], [8.216, 7.41, 13.341], [0.672, 0.767, 12.531], [0.771, 7.365, 10.632], [4.457, 6.346, 7.469], [7.479, 2.264, 11.245], [3.91, 6.505, 11.24], [7.862, 9.688, 6.57], [9.864, 2.401, 6.313], [0.759, 3.94, 10.854], [4.021, 10.445, 8.509], [7.293, 3.114, 5.902], [2.915, 6.08, 5.376], [0.662, 2.616, 9.903], [3.371, 5.82, 8.532], [4.822, 3.277, 6.82], [7.117, 3.914, 8.93], [9.194, 8.501, 9.925], [1.555, 5.878, 6.266], [6.827, 6.288, 10.778], [3.652, 4.265, 8.949], [3.831, 10.454, 5.389], [1.917, 5.953, 7.847], [3.85, 1.557, 8.599], [6.113, 4.17, 6.348], [1.724, 0.39, 11.338], [5.331, 5.78, 11.072], [1.505, 8.228, 13.148], [5.815, 9.879, 12.003], [1.891, 1.73, 6.242], [5.171, 9.845, 7.528], [3.089, 10.376, 12.071], [8.015, 0.734, 7.058], [0.844, 2.901, 6.746], [0.535, 7.285, 12.265], [9.223, 9.119, 5.892], [2.683, 10.059, 7.674], [0.941, 3.118, 8.36], [0.265, 8.604, 9.639], [7.732, 8.873, 9.377], [2.395, 0.167, 6.187], [2.085, 3.296, 13.093], [8.428, 6.391, 14.561], [8.362, 2.306, 6.879], [1.028, 9.829, 10.351], [4.749, 7.971, 5.47], [0.517, 7.113, 6.008], [4.431, 6.442, 5.855], [6.764, 7.725, 10.006], [0.293, 8.938, 8.007], [9.796, 1.697, 10.175], [5.069, 9.499, 5.929], [10.769, 7.227, 18.602], [4.557, 0.497, 17.378], [9.702, 10.254, 16.602], [4.33, 8.819, 20.523], [5.447, 7.07, 20.812], [6.812, 0.068, 22.284], [5.622, 7.14, 18.7], [4.328, 5.324, 20.524], [5.445, 0.069, 20.809], [2.133, 4.344, 16.692], [1.009, 9.054, 16.314], [8.11, 8.813, 21.913], [4.33, 1.821, 20.522], [10.404, 5.696, 16.596], [9.58, 5.316, 20.524], [6.856, 1.813, 20.326], [9.255, 0.063, 22.335], [8.193, 6.819, 18.201], [4.539, 7.464, 16.867], [2.862, 8.818, 21.917], [1.285, 5.486, 18.189], [4.006, 3.571, 22.336], [4.899, 2.954, 12.391], [5.389, 3.828, 18.608], [9.254, 3.562, 22.334], [5.444, 3.572, 20.81], [9.259, 7.065, 22.341], [8.107, 1.813, 21.91], [7.34, 8.728, 18.285], [6.344, 8.32, 16.5], [7.701, -0.012, 15.888], [2.859, 1.82, 21.912], [2.263, 9.145, 14.712], [1.563, 3.57, 22.286], [9.581, 8.813, 20.523], [1.716, 8.685, 18.222], [5.145, 5.548, 16.637], [10.699, 7.065, 20.815], [10.695, 3.565, 20.81], [1.61, 8.808, 20.332], [8.11, 5.314, 21.913], [0.782, 0.024, 18.587], [8.631, 4.542, 15.097], [4.011, 7.072, 22.343], [1.344, 1.938, 18.173], [0.588, 5.706, 12.729], [4.94, -0.115, 15.517], [5.807, -0.186, 18.65], [6.858, 8.811, 20.328], [6.818, 7.065, 22.286], [4.272, 3.7, 16.678], [3.248, 2.026, 17.667], [6.813, 3.568, 22.284], [2.859, 5.32, 21.916], [3.488, 9.32, 17.574], [1.606, 1.813, 20.328], [10.864, 1.581, 16.491], [0.906, 1.797, 14.443], [6.857, 5.315, 20.328], [3.561, 7.831, 15.2], [1.607, 5.314, 20.33], [10.971, 3.629, 18.711], [2.391, 0.649, 14.83], [4.005, 0.071, 22.334], [9.579, 1.812, 20.52], [2.761, 6.862, 17.94], [1.568, 7.064, 22.291], [1.564, 0.07, 22.285], [8.71, 10.14, 18.297], [6.663, 5.342, 18.166], [7.757, 4.39, 16.786], [10.695, 0.064, 20.81], [4.039, 3.43, 14.835], [7.465, 8.763, 13.886], [7.542, 8.828, 15.549], [6.542, 2.632, 12.694], [5.769, 2.104, 16.495], [7.521, 3.617, 13.762], [9.957, 0.335, 14.514], [1.91, 1.7, 10.415], [0.795, 4.607, 15.86], [3.75, 3.243, 13.377], [7.07, 10.055, 12.863], [9.412, 6.997, 17.201], [8.939, 8.346, 16.358], [10.508, 3.7, 14.897], [8.584, 0.073, 12.106], [9.821, 0.096, 13.017], [6.731, 1.077, 13.632], [6.337, 0.913, 15.322]]}, "run_times": ["melt and quench of 2 cells with the learned potential PET-MAD, 64 runs (162 atoms): 2,275 to 5,627 s each on 4 vCPUs (AMD EPYC, Intel Xeon).", "r²SCAN relaxation, 128 runs (162 atoms): 109 to 960 s each on 16 vCPUs (AMD EPYC, Intel Xeon).", "HSE06 single point, 4 runs (162 atoms): 334 to 816 s each on 16 vCPUs (AMD EPYC, Intel Xeon)."]}